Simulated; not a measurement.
{"formula": "SrPd2InGa2", "space_group": "P-3m1", "property": "plasma frequency and Fermi velocity", "method": {"name": "r²SCAN", "program": "The DFT code and BoltzTraP2 26.3.1", "known_error": "In our tests on 28 metals, its plasma frequencies missed the measured ones by 13% in the median and were mostly too high, most of all in the magnets Fe and FeSn, at 1.7 and 2.6 times the measured."}, "notes": ["BoltzTraP2 interpolated the bands from 523 irreducible k-points. The sums over the Fermi surface are at 300 K, without spin–orbit coupling. The plasma frequency is Drude's, unscreened. All electrons are taken to have one mean free path λ, which isn't calculated. Correlations that make electrons heavier are left out."], "values": {"plasma_frequency_eV": 5.56, "rms_fermi_velocity_1e5_m_per_s": 9.33, "resistivity_times_mean_free_path_1e-16_ohm_m2": 15.5, "lowest_plasma_frequency_eV": 1.97, "highest_plasma_frequency_eV": 6.66, "resistivity_times_mean_free_path_along_best_axis_1e-16_ohm_m2": 11.1, "resistivity_times_mean_free_path_along_worst_axis_1e-16_ohm_m2": 81.8}, "structure": {"cell": {"a": 4.416, "c": 7.441}, "sites": [["Sr", "1a", 0, 0, 0], ["Pd", "2d", "1/3", "2/3", 0.3403], ["In", "1b", 0, 0, 0.5], ["Ga", "2d", "1/3", "2/3", 0.7128]], "relaxed_in": "r²SCAN", "starting_structure": "a calculated one from the Alexandria database"}, "ground_state": {"method": "r²SCAN", "program": "dft", "energy_above_hull_meV_per_atom": 60, "magnetic_order": "none"}, "notes_on_the_results": {"notes": ["The plasma frequency is 6.66 eV in the ab plane and 1.97 along c, with a root mean square of 5.56. On their own k-mesh, these sums have 0.28 states per eV and atom at the Fermi level.", "The resistivity times λ is 11.1 × 10⁻¹⁶ Ω m² in the ab plane and 81.8 along c, with a harmonic mean of 15.5."]}, "run_times": {"this_property": ["r²SCAN single point with band energies, 2 runs (6 atoms, 450 k-points): 13 s (bands at 82 k-points) and 18 s (bands at 202 k-points) on 4 vCPUs (AMD EPYC).", "r²SCAN single point with band energies, 3 runs (6 atoms, 450 k-points): from 7 s (bands at 320 k-points) to 14 s (bands at 523 k-points) on 16 vCPUs (AMD EPYC), summing to 33 s.", "BoltzTraP2, band interpolation and Boltzmann transport, 3 runs (6 atoms, 5 bands): from 16 s (202 irreducible k-points) to 19 s (82 irreducible k-points) on 4 vCPUs (Intel Xeon), summing to 52 s.", "Together these used 14 vCPU-minutes."]}}